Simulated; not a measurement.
{"formula": "InTi4N3", "space_group": "P6_3/mmc", "property": "pair of antisites", "of": {"defect": "In and Ti on each other's sites", "charge": 0}, "method": {"name": "r²SCAN supercell, relaxed in a fixed cell", "program": "dft", "known_error": "It wasn't checked against measurement; in our tests larger cells changed it by up to 0.52 eV, and may change it by more where the two atoms aren't neighbours or leave their sites."}, "notes": ["Two nearby atoms of unlike elements, from among In and Ti, were exchanged in a supercell of 144 atoms that repeats every 9.1 Å, and all atoms were relaxed in the fixed cell.", "An element's sites are numbered in the order in which the structure lists them."], "values": {"energy_to_exchange_two_nearby_atoms_eV": 4.11}, "structure": {"cell": {"a": 3.02, "c": 23.909}, "sites": [["In", "2c", "1/3", "2/3", 0.25], ["Ti", "4e", 0, 0, 0.1492], ["Ti", "4f", "1/3", "2/3", 0.0523], ["N", "2a", 0, 0, 0], ["N", "4f", "1/3", "2/3", 0.6026]], "relaxed_in": "r²SCAN", "starting_structure": "a calculated one, made by putting other elements into a structure from the Materials Project or the Crystallography Open Database and relaxing it with the learned potential PET-OMat"}, "ground_state": {"method": "r²SCAN", "program": "dft", "energy_above_hull_meV_per_atom": 0, "magnetic_order": "none"}, "notes_on_the_results": {"notes": ["The cheapest pair is In–Ti1 (2.97 Å), whose exchange takes 4.11 eV.", "The mean distance to the atoms that were nearest to each site goes from 3.00 to 2.96 Å with Ti on In's site (7 In and 5 Ti, which end at 2.77 to 3.12 Å) and from 2.07 to 2.41 Å with In on Ti1's site (3 N).", "The exchanged atoms' moments: Ti +0.7 μB, against +0.0 on its own site. Each is counted in a sphere whose size follows the atom's shortest bond, so part of a change can come from that. It has a moment of 1.10 μB.", "A learned potential (PET-OMat) gave DFT its first guess, and found no other low minimum by pushing the atoms around this pair, leaving aside any in which it goes back. A further pair was relaxed only with that potential, which puts In–Ti2 (4.73 Å) higher, though it can misrank them."]}, "run_times": {"this_property": ["Choice of a supercell: 1 s on 16 vCPUs (Intel Xeon).", "The learned potential PET-OMat, relaxations of a supercell with an antisite pair (144 atoms, 2 defect positions): 44 s on 16 vCPUs (AMD EPYC).", "r²SCAN relaxation in a fixed cell, 3 runs (144 atoms, 18 k-points): from 81 s (4 steps) to 11 min (spin-polarised, 5 steps) on 16 vCPUs, summing to 17 min.", "r²SCAN single point (144 atoms, 18 k-points, spin-polarised): 5.7 min on 16 vCPUs (Intel Xeon).", "r²SCAN single point (144 atoms, 147 k-points, spin-polarised): 19 min on 32 vCPUs (Intel Xeon).", "r²SCAN single point, 2 runs (16 atoms): 6 s (162 k-points) and 34 s (1,323 k-points) on 4 vCPUs.", "Together these used 17 vCPU-hours.", "Its runs, timed or not, include those on the perfect crystal."]}}